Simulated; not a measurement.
{"formula": "YMgAl4", "space_group": "P-3m1", "property": "orbital make-up of the electronic states", "method": {"name": "r²SCAN, with Löwdin's projections of the states", "program": "our DFT code", "known_error": "In our tests on 61 crystals, our DFT code and VASP agreed within 0.05 eV on a centre and 1 point on a share nine times in ten, but another choice of orbitals often changes a share by 10 to 60% of itself, and typically moves a centre by 0.1 eV, or by 0.3 for an early metal's d and 0.7 for a metal's p."}, "notes": ["Our DFT code projects the states on free atoms' orbitals, made orthogonal by Löwdin's method, and our own script averages over energy, so counts and shares are approximate.", "A shell's centre is the mean energy of the middle 80% of its filled states, over all its element's atoms, and its marks are the means around their 10% and 90% points. Its count includes its share of the bonds, so a formally empty shell has one too.", "Energies are from the Fermi level, and states are counted down to −17 eV. A shell may have gaps between its marks, so its centre is a mean and needn't be a level. Weight in a distant band can pull a mark far out, and the centre too.", "Densities of states are of both spins, and are converged to about 5%, except beside narrow peaks and in dips. Those at the Fermi level are averaged over about 0.1 eV, so beside a steep edge they take in its tail.", "The rest of the states lies in shells that aren't named, such as most elements' outer s, or in no orbital, as between the atoms. Most metals' empty p shells aren't projected on, so their neighbours' counts and shares take in part of that weight.", "The d shell of Y is wide enough to take in part of the neighbours' states, so its weight in the filled states and at the Fermi level can be too high."], "structure": {"cell": {"a": 5.517, "c": 8.753}, "sites": [["Y", "2d", "1/3", "2/3", 0.0687], ["Mg", "2d", "1/3", "2/3", 0.4426], ["Al", "1a", 0, 0, 0], ["Al", "1b", 0, 0, 0.5], ["Al", "6i", 0.171, 0.829, 0.7473]], "relaxed_in": "r²SCAN", "starting_structure": "a calculated one from the Materials Project"}, "values": {"filled_shells": {"Y 4d": {"electrons_per_atom": 2.3, "centre_eV": -2.02, "lower_mark_eV": -5.6, "upper_mark_eV": -0.3}, "Al 3p": {"electrons_per_atom": 2.4, "centre_eV": -3.54, "lower_mark_eV": -7.5, "upper_mark_eV": -0.8}}, "states_at_the_fermi_level_per_eV_per_atom": 0.4, "mean_states_per_eV_per_atom_in_ranges_from_the_fermi_level": {"−1.5 to 0 eV": 0.42, "−0.3 to 0 eV": 0.4, "0 to 0.3 eV": 0.41, "0 to 1.5 eV": 0.45}, "shares_at_the_fermi_level_percent": {"Al 3p": 40, "Y 4d": 32, "the rest": 28}, "states_at_the_fermi_level_per_eV_per_atom_of_its_element": {"Y 4d": 0.77, "Al 3p": 0.24}}, "ground_state": {"method": "r²SCAN", "program": "our DFT code", "energy_above_hull_meV_per_atom": 28, "magnetic_order": "none"}, "notes_on_the_results": {"notes": ["Within 1.5 eV of the Fermi level the density of states, per eV and atom and averaged over about 0.1 eV, is highest (0.53) at +0.55 eV. Within 1.5 eV of the Fermi level it is lowest (0.32) at +1.15 eV."]}, "run_times": {"this_property": ["Our DFT code, r²SCAN single point with density of states (12 atoms, 256 k-points, 1,568-point k-mesh for the density of states): 13 s on 16 vCPUs (AMD EPYC)."]}}